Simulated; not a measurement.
{"formula": "SrLaGaO4", "space_group": "I4mm", "property": "point defect", "of": {"defect": "Zr on La's site"}, "method": {"name": "r²SCAN supercell at one k-point, searched from several starting structures in PBEsol, relaxed in VASP, given its energies by single points in our DFT code, corrected for its size, and set against HSE06's band edges", "program": "VASP 6.6.1 for the supercells' structures, with our DFT code for their energies, our DFT code for the band edges and the permittivity, and pydefect 0.10.1 for the correction", "known_error": "Twenty donors' levels were 0.15 eV from measured ones on average, but the seven deeper than 0.1 eV were 0.4 off and the worst 1.4; formation energies were 0.5 eV off for Schottky and Frenkel pairs, nearly all in halides, and a like calculation of neutral oxygen vacancies was 0.8 eV off. All those tests but the oxygen vacancies' had VASP's energies for the supercells, and not our DFT code's. The cells weren't relaxed again in our DFT code, which would usually change the energies only slightly. A capture's relaxation and emission peak are more sensitive to that."}, "notes": ["Charges from +1 to −1 were calculated, in a supercell of 63 atoms whose images lie 10.3 Å apart. There, at one mean-value k-point, away from Γ, VASP relaxed twelve defect structures with PBEsol, and then, with r²SCAN, the best at each charge that the defect held. A relaxation stops, often at its first step in the second functional, once it is predicted to gain under 4 meV more in the first or 8 meV in the second, and that gain is counted. One that runs out of steps may have up to 50 meV left. The size correction (after Kumagai and Oba) uses a static permittivity of 21 to 29 by axis.", "The remaining notes are on the crystal's structure and ground state.", "The gap in r²SCAN is typically 20 to 30% too narrow, by our tests."], "caution": "Some of these results are doubtful; see the notes after them.", "values": {"host_band_gap_eV": 4.79, "stable_charges": [1, 0], "further_charges_may_be_stable": true, "transition_levels": [{"charges": "+1/0", "above_valence_band_eV": 4.22, "below_conduction_band_eV": 0.56, "kind": "electron localised at the defect"}], "formation_energy_with_fermi_level_at_valence_band_top_eV": {"+1": -1.21, "0": 3.01, "-1": 8.28}, "formation_energy_with_fermi_level_in_mid_gap_eV": 1.18, "growth_for_these_energies": {"favours_the_defect": "most", "chemical_potentials_from_elements_at_0_K_eV": {"Zr": -4.42, "La": -3.61}, "in_equilibrium_with": ["solid La₃GaO₆ from the Materials Project", "solid SrGa₄ from the Materials Project", "solid Sr₃Ga₄O₉ from the Materials Project", "solid SrZrO₃ from the Materials Project"]}, "unpaired_electrons": {"+1": 0, "0": 1}, "capture_of_a_carrier": {"charge_before": 0, "captures": "hole", "zero_phonon_line_eV": 4.22, "relaxation_energy_eV": 1.27, "mean_phonon_energy_meV": 44, "huang_rhys_factor": null, "classical_barrier_to_nonradiative_capture_eV": 1.71, "emission_peak_if_radiative_eV": 2.95, "emission_width_at_300_K_eV": 0.67}}, "structure": {"cell": {"a": 3.849, "c": 12.575}, "sites": [["Sr", "2a", 0, 0, 0], ["La", "2a", 0, 0, 0.2836], ["Ga", "2a", 0, 0, 0.6353], ["O", "2a", 0, 0, 0.4739], ["O", "2a", 0, 0, 0.8068], ["O", "4b", 0, 0.5, 0.147]], "relaxed_in": "r²SCAN", "starting_structure": "a calculated one from the Materials Project"}, "ground_state": {"method": "r²SCAN", "program": "our DFT code", "energy_above_hull_meV_per_atom": 0, "magnetic_order": "none"}, "notes_on_the_results": {"notes": ["Aligned by the mean electrostatic potential, HSE06's valence-band top lies 0.75 eV below r²SCAN's, and its conduction-band bottom 0.28 eV above r²SCAN's, whose gap is 3.76 eV with the supercell's settings. Unless it is said below, a deep level stays put while those edges move, so its depth changes by that edge's shift.", "The formation energies and levels are from single points in our DFT code with r²SCAN, at the same k-point, on the structures that VASP relaxed: the perfect cell's and the defect's at charges of +1, 0 and −1, and also as the trapped electron distorts it. The elements' energies are our DFT code's too, as the chemical potentials are. The structures, the spins, the orbitals that decide which states count and the relaxation that follows a capture are VASP's. So are r²SCAN's own gap and band edges above, and the energy by which the perfect crystal traps a carrier, which therefore compares only roughly with the energies here.", "At the level (+1/0) the electron is localised on a single Zr (one with 7 O neighbours). Its energy is taken from the orbital that it fills, in the distorted cell with that orbital empty, since r²SCAN would spread it out, and moves with the conduction-band bottom from r²SCAN to HSE06. It isn't known whether the defect can turn negative, since no starting structure put a second electron into the first one's distortion.", "At a charge of +1, it has 7 O at 1.98 to 2.43 Å, where La had 9 O at 2.39 to 2.74 Å (of which 2 O are now 3.29 Å away), and lies 0.3 Å off the site. At a charge of 0 the defect has the localised electron. 73% of its orbital is on one Zr, with 9% on one La nearby. The Zr's 7 bonds to O, of 1.98 to 2.43 Å, change by between −0.09 and +1.22 Å. The Zr moves 0.73 Å relative to those neighbours.", "At a charge of −1 it or the atoms near it can rearrange, but the best such structure that was found misses being stable by 0.49 eV where it comes nearest: it has 6 O at 2.01 to 2.42 Å, where La had 9 O at 2.39 to 2.74 Å (of which 3 O are now 3.32 to 3.47 Å away), and lies 0.6 Å off the site.", "At a charge of 0 the defect can capture a hole from the valence-band top, which frees 4.22 eV. The atoms then move, and give 1.27 eV to phonons, so the emission peaks at 2.95 eV. Of that relaxation, 0.40 eV is the correction for the cell's size, mostly for the ions' polarisation beyond it. The motion and its forces are only those within the cell. By the forces that set off that motion, the phonons' mean energy is 44 meV, and so the Huang–Rhys factor is 29. That makes the band 0.56 eV wide at half its height in the cold, and 0.67 eV at 300 K. The two states' parabolas cross 1.7 eV up, which is the classical barrier to capture without light. Any error in HSE06's gap passes into these energies. Stiff modes rule the phonons' mean energy, and far softer ones may rule the atoms' motion, so that Huang–Rhys factor can't be trusted. This isn't the light of a transition within Zr's own d or f shells, which wasn't calculated. The hole is taken from its band's edge, though by this method it first traps itself in this crystal, by 0.59 eV, which would lower the zero-phonon line by as much. In our tests in GaN, this method's emission peaks were 0.15 to 0.9 eV too low.", "Where Zr has a partly filled d or f shell, its levels are less sure, since r²SCAN misplaces such a shell. Much of the conduction-band bottom lies on La, whose 4f levels r²SCAN misplaces, so the defect's levels are less sure than usual.", "O₂ is taken as no richer than at 1000 K and 1 bar, and all else is at 0 K. With the Fermi level less than 1.21 eV above the valence-band top its energy is below zero, so it would form until it had pushed the Fermi level back.", "Only the nearest neighbours are listed, so longer bonds may be left out. HSE06 often makes so wide a gap too narrow, by a few tenths of an eV or, in the widest, by over 2 eV, so levels may lie further from one edge or both than is given, and one just inside the true gap may be missed. The edges' error also passes into the formation energies of charged states, and of those with a shallow or localised carrier."]}, "run_times": {"this_property": ["Our DFT code, r²SCAN single point (7 atoms, 100 k-points): 5 s on 4 vCPUs (Intel Xeon).", "Our DFT code, HSE06 single point with band energies (7 atoms, 75 k-points, bands at 4 k-points): 23 s on 16 vCPUs (Intel Xeon).", "Our DFT code, r²SCAN single point with band energies (7 atoms, 243 k-points, bands at 4 k-points): 5 s on 4 vCPUs (Intel Xeon).", "Our DFT code, r²SCAN DFPT Γ-point phonons, permittivity and Born charges with their ground state (7 atoms, 100 k-points, further k-points of its own for the field's response): 29 s on 4 vCPUs (AMD EPYC).", "pydefect, finite-size charge corrections, 19 runs: 2 to 3 s each on 4 vCPUs, summing to 45 s.", "Our DFT code, r²SCAN single point, 5 runs (63 atoms, 1 k-point): from 71 s (charged cell) to 2.4 min (spin-polarised) on 4 vCPUs (Intel Xeon), summing to 8.8 min.", "Our DFT code, r²SCAN single point with band energies (7 atoms, 243 k-points, bands at 19 k-points): 24 s on 4 vCPUs (Intel Xeon).", "Its runs, timed or not, include those on the perfect crystal, and any on an element, but not those behind its hull of competing phases."]}}